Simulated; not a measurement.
{"formula": "Ac2AlN3", "space_group": "Cmce", "property": "orbital make-up of the electronic states", "method": {"name": "r²SCAN, with Löwdin's projections of the states", "program": "our DFT code", "known_error": "In our tests on 61 crystals, our DFT code and VASP agreed within 0.05 eV on a centre and 1 point on a share nine times in ten, but another choice of orbitals often changes a share by 10 to 60% of itself, and typically moves a centre by 0.1 eV, or by 0.3 for an early metal's d and 0.7 for a metal's p."}, "notes": ["Our DFT code projects the states on free atoms' orbitals, made orthogonal by Löwdin's method, and our own script averages over energy, so counts and shares are approximate.", "A shell's centre is the mean energy of the middle 80% of its filled states, over all its element's atoms, and its marks are the means around their 10% and 90% points. Its count includes its share of the bonds, so a formally empty shell has one too.", "What a shell has below the lowest energy that is counted, as in the 2s bands of N, O and F, is left out, so its count can be short.", "Energies are from the valence-band top, and states are counted down to −12 eV. A shell may have gaps between its marks, so its centre is a mean and needn't be a level. Weight in a distant band can pull a mark far out, and the centre too.", "The shares of the highest filled and the lowest empty state are means over any states that are degenerate with them. Those within 0.3 eV can differ, since a flatter band nearby can outweigh that state.", "The rest of the states lies in shells that aren't named, such as most elements' outer s, or in no orbital, as between the atoms. Most metals' empty p shells aren't projected on, so their neighbours' counts and shares take in part of that weight.", "The d shell of Ac is wide enough to take in part of the neighbours' states, so its weight in the filled states can be too high.", "The f shell of Ac is empty in the free atom, so its count is mixed in from other states, and its weight in the filled states depends much on the projection.", "r²SCAN puts the empty f levels of Ac too low, so their share of the lowest empty states can be too high.", "The values leave out spin–orbit coupling.", "The remaining notes are on the crystal's structure and ground state.", "The gap in r²SCAN is typically 20 to 30% too narrow, by our tests."], "structure": {"cell": {"a": 5.837, "b": 11.289, "c": 12.342}, "sites": [["Al", "8f", 0, 0.2468, 0.1643], ["Ac", "8f", 0, 0.0502, 0.3529], ["Ac", "8f", 0, 0.1438, 0.9205], ["N", "8e", 0.25, 0.2843, 0.25], ["N", "8f", 0, 0.0783, 0.1333], ["N", "8f", 0, 0.1524, 0.5382]], "relaxed_in": "r²SCAN", "starting_structure": "a calculated one from the Alexandria database"}, "values": {"filled_shells": {"Al 3p": {"electrons_per_atom": 0.9, "centre_eV": -3.1, "lower_mark_eV": -8.8, "upper_mark_eV": -1.4}, "Ac 6d": {"electrons_per_atom": 1.4, "centre_eV": -2.0, "lower_mark_eV": -5.3, "upper_mark_eV": -0.7}, "Ac 5f": {"electrons_per_atom": 0.4, "centre_eV": -1.82, "lower_mark_eV": -7.5, "upper_mark_eV": -0.5}, "N 2p": {"electrons_per_atom": 4.1, "centre_eV": -1.66, "lower_mark_eV": -3.7, "upper_mark_eV": -0.5}}, "shares_within_0.3_eV_of_the_valence_band_top_percent": {"N 2p": 83, "Ac 5f": 6, "Ac 6d": 5, "the rest": 6}, "shares_within_0.3_eV_of_the_conduction_band_bottom_percent": {"Ac 6d": 74, "Ac 5f": 11, "N 2p": 10, "Al 3p": 1, "the rest": 4}, "shares_of_the_highest_filled_state_percent": {"N 2p": 88, "Ac 5f": 9, "the rest": 3}, "shares_of_the_lowest_empty_state_percent": {"Ac 6d": 75, "Ac 5f": 11, "N 2p": 8, "Al 3p": 2, "the rest": 4}}, "ground_state": {"method": "r²SCAN", "program": "our DFT code", "energy_above_hull_meV_per_atom": 0, "magnetic_order": "none"}, "run_times": {"this_property": ["Our DFT code, r²SCAN single point with density of states (24 atoms, 75 k-points, 605-point k-mesh for the density of states): 1.8 min on 16 vCPUs (Intel Xeon)."]}}